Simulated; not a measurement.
{"formula": "Cu2HgO4", "space_group": "I4_1/amd", "property": "electronic permittivity and Born charges", "method": {"name": "HSE06 perturbation theory, with the ions held, on the structure from r²SCAN", "program": "dft", "known_error": "In our tests of HSE06 on 19 crystals without moments, the electronic permittivity was typically 2% from the measured one, and at worst 35% too low."}, "notes": ["The indices and the reflectance, at normal incidence, hold well below the gap and above the vibrations, and the polarisability is by Clausius and Mossotti's relation. A single permittivity is a mean over directions, and the single index and the reflectance follow from the mean electronic permittivity. The principal indices are listed lowest first, and the birefringence is their spread.", "Tensors have x along a and y in the plane of a and b, and a Born tensor is that of the atom at its site's listed position, with a row for each direction of the field.", "The structure's stability wasn't tested in HSE06.", "The values leave out spin–orbit coupling.", "The remaining notes are on the crystal's structure and ground state.", "r²SCAN binds monovalent Cu in oxides too weakly against divalent Cu and the metal, by about 0.1 eV for each Cu atom in our test against measurement. So it makes Cu₂O unstable against CuO and Cu, though the real one is stable.", "In our tests on oxides and fluorides of Cu or Ag that is beyond divalent, the gap in r²SCAN was typically 45 to 65% narrower than HSE06's, which may itself be too wide."], "caution": "Some of these results are doubtful; see the notes after them.", "values": {"electronic_permittivity": 6.35, "refractive_index": 2.52, "principal_refractive_indices": [1.975, 2.753, 2.753], "birefringence": 0.777, "reflectance_below_the_gap": 0.187, "electronic_polarisability_Å3_per_formula_unit": 13.3, "electronic_permittivity_tensor": [[7.58, 0, 0], [0, 7.58, 0], [0, 0, 3.9]], "born_charges_e": [{"site": "Cu", "mean": 2.26, "tensor": [[1.12, 0, 0], [0, 4.67, -0.63], [0, 0.32, 1.0]]}, {"site": "Hg", "mean": 2.87, "tensor": [[2.97, 0, 0], [0, 2.97, 0], [0, 0, 2.68]]}, {"site": "O", "mean": -1.85, "tensor": [[-2.68, 0, 0], [0, -1.7, -0.35], [0, -0.37, -1.17]]}]}, "structure": {"origin_choice": 2, "cell": {"a": 5.452, "c": 11.724}, "sites": [["Cu", "8c", 0, 0, 0], ["Hg", "4b", 0, 0.25, 0.375], ["O", "16h", 0, 0.0283, 0.7651]], "relaxed_in": "r²SCAN", "starting_structure": "a guess, made by putting other elements into another crystal's structure, and relaxing or resizing it with learned potentials"}, "ground_state": {"method": "r²SCAN", "program": "dft", "energy_above_hull_meV_per_atom": 40, "magnetic_order": "none"}, "notes_on_the_results": {"notes": ["Where the gap without exact exchange is narrow or closed, as it is here, HSE06's electronic permittivity can be far off.", "The remaining notes are on the crystal's structure and ground state.", "Another structure of this formula, one built by analogy with a form of Cu₂CdO₄, in space group I4_1/a, lies 40 meV per atom below the crystal."]}, "run_times": {"this_property": ["HSE06 single point (14 atoms, 75 k-points): 27 s on 16 vCPUs (AMD EPYC).", "HSE06 DFPT permittivity and Born charges with their ground state (14 atoms, 75 k-points, 144-point k-mesh for the field's response in a reduced basis, 3×3×3 k-mesh for the exact exchange in that response): 23 min on 32 vCPUs (AMD EPYC).", "Together these used 12 vCPU-hours."]}}